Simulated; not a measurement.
{"formula": "Eu2PI", "space_group": "R-3m", "property": "surface energy and work function", "of": {"face": "(1 0 -1 1)", "termination": "half a plane of I, with Eu at 0.87 Å beneath it as cut"}, "method": {"name": "r²SCAN+rVV10 on a slab", "program": "dft", "known_error": "In our r²SCAN tests on four faces of Fe and Ni, work functions were 0.25 to 1.0 eV too low, and Fe's mean surface energy matched measurement; other magnets' are untested."}, "notes": ["The slab was started in the crystal's magnetic order, and no other was tried at the face.", "The surface stress is rough: in our test on one face of a metal, it went from 0.8 to 1.9 N/m with the mesh and the thickness.", "The moments are sizes, for each element's outermost atoms, however deep those lie. Each is within a sphere whose radius is about 0.4 of its atom's shortest bond, so a change in that bond at the face changes the value by that alone.", "The cut leaves half of one plane on each side, and a face that ends in a whole plane can have very different values.", "The cut breaks 9.0 Eu–I (3.38 Å) and 6.0 Eu–P (2.93 Å) bonds per nm², for the two new faces together.", "The slab is bare and stoichiometric. A learned potential (PET-OMat) chose its cut and starting positions, from which r²SCAN+rVV10 relaxed it. A reconstruction may have been missed, and no other thickness was tried.", "The values leave out spin–orbit coupling.", "The remaining notes are on the crystal's structure and ground state.", "r²SCAN can make the volume of a compound of divalent Eu 5% too small."], "caution": "The crystal's structure or ground state is in some doubt; see the notes after the results.", "structure": {"cell": {"a": 4.354, "c": 22.654}, "sites": [["Eu", "6c", 0, 0, 0.2666], ["P", "3a", 0, 0, 0], ["I", "3b", 0, 0, 0.5]], "relaxed_in": "r²SCAN+rVV10", "starting_structure": "a measured one from the Crystallography Open Database", "slab": {"atoms": 24, "thickness_A": 11.2, "surface_cell": {"a": 7.96, "b": 8.71, "gamma": 74.1}}}, "values": {"surface_energy_J_per_m2": 0.79, "work_function_eV": 2.59, "tensile_surface_stress_averaged_over_directions_N_per_m": 0.2, "outer_atoms_move_out_from_slab_middle_A": {"I": 0.09}, "moment_within_spheres_of_topmost_atoms_μB": {"Eu": 6.84}, "their_moment_within_spheres_in_the_crystal_μB": {"Eu": 6.8}}, "ground_state": {"method": "r²SCAN+rVV10", "program": "dft", "energy_above_hull_meV_per_atom": 0, "magnetic_order": "ferromagnetic", "kind_of_order_is_decided_in_this_method": false}, "notes_on_the_results": {"notes": ["Another cut of this face gives 0.84 J/m², as the mean of its two sides.", "The remaining notes are on the crystal's structure and ground state.", "Its volume ends 6% smaller than in the measured structure from which it began, which is beyond the usual error.", "The magnetic order is undecided, since the lowest states are too close to rank with confidence.", "r²SCAN puts europium's filled 4f states too high, which often closes a gap, and then makes its magnetic order unreliable. In that functional the crystal's electrons nearly fill whole bands, so the real one may well be a semiconductor.", "Spin–orbit coupling takes the ground state's density of states at the Fermi level from 0.41 to 0.97 per eV per atom. So large a change may come from a sharp peak, and is then unreliable.", "r²SCAN+rVV10 can choose the wrong magnetic order in a metal."]}, "run_times": {"this_property": ["The learned potential PET-OMat, first guess at the structure, which DFT may not use (4 atoms): 11 s on 4 vCPUs (AMD EPYC).", "The learned potential PET-OMat, screening and relaxations of candidate slabs, 3 runs (at most 96 atoms): from 32 s (1 face) to 1.8 min (13 faces) on 16 vCPUs (AMD EPYC), summing to 3.0 min.", "r²SCAN+rVV10 relaxation in a fixed cell, 4 runs (spin-polarised, cell with vacuum): from 49 s (16 atoms, 36 k-points, 4 steps) to 2.4 min (24 atoms, 25 k-points, 5 steps) on 16 vCPUs (AMD EPYC), summing to 6.0 min.", "r²SCAN+rVV10 single point, 8 runs (spin-polarised): from 48 s (4 atoms, 1,638 k-points) to 3.0 min (24 atoms, 49 k-points, cell with vacuum) on 16 vCPUs (AMD EPYC), summing to 11 min.", "Together these used 5.3 vCPU-hours.", "These runs were for 4 cuts of its faces together."]}}